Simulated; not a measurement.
{"formula": "Ti2MoPd", "space_group": "Fm-3m", "property": "plasma frequency and Fermi velocity", "method": {"name": "r²SCAN", "program": "The DFT code and BoltzTraP2 26.3.1", "known_error": "In our tests on 28 metals, its plasma frequencies missed the measured ones by 13% in the median and were mostly too high, most of all in the magnets Fe and FeSn, at 1.7 and 2.6 times the measured."}, "notes": ["BoltzTraP2 interpolated the bands from 286 irreducible k-points. The sums over the Fermi surface are at 300 K, without spin–orbit coupling. The plasma frequency is Drude's, unscreened. All electrons are taken to have one mean free path λ, which isn't calculated. Correlations that make electrons heavier are left out."], "values": {"plasma_frequency_eV": 3.52, "rms_fermi_velocity_1e5_m_per_s": 4.1, "resistivity_times_mean_free_path_1e-16_ohm_m2": 17.1}, "structure": {"cell": {"a": 6.265}, "sites": [["Ti", "8c", 0.25, 0.25, 0.25], ["Mo", "4a", 0, 0, 0], ["Pd", "4b", 0.5, 0.5, 0.5]], "relaxed_in": "r²SCAN", "starting_structure": "a calculated one from the Open Quantum Materials Database"}, "ground_state": {"method": "r²SCAN", "program": "dft", "energy_above_hull_meV_per_atom": 33, "magnetic_order": "none"}, "notes_on_the_results": {"notes": ["On their own k-mesh, these sums have 0.43 states per eV and atom at the Fermi level.", "The remaining notes are on the crystal's structure and ground state.", "The crystal lies 33 meV per atom above another structure of this formula, one from OQMD in space group P4/mmm."]}, "run_times": {"this_property": ["r²SCAN single point with band energies, 5 runs (4 atoms, 9×9×9 k-mesh): from 3 s (bands at 56 k-points) to 5 s (bands at 320 k-points) on 4 vCPUs (AMD EPYC), summing to 22 s.", "BoltzTraP2, band interpolation and Boltzmann transport, 3 runs (4 atoms, 4 bands): from 5 s (56 irreducible k-points) to 6 s (286 irreducible k-points) on 4 vCPUs (Intel Xeon), summing to 17 s.", "Together these used 2.6 vCPU-minutes."]}}